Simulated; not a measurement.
{"material": "amorphous Sc₀.₇La₀.₃O₁.₅ on GaN", "family": "amorphous insulators on GaN and silicon carbide", "design": {"channel": "GaN", "host": "Sc", "guest": "La", "share": 0.3, "nitrogen": 0}, "what": "one periodic stack of amorphous Sc₀.₇La₀.₃O₁.₅ and GaN(0001), with two interfaces", "formula": "Ga120La12Sc28H18N120O69", "method": "Quenched from the melt with the learned potential PET-MAD, and partly relaxed in r²SCAN with the channel's inner planes held. The barriers use this stack's line-up, HSE06 edges for the channel, and dielectric-dependent PBE0 edges for the vibrating glass. The channel is two mirrored halves, whose backs are capped with hydrogen and face each other across a gap.", "check_against_measurements": {"summary": "Barriers for holes were compared with 18 photoemission values from three groups, mostly of simple oxides on GaN. A change of insulator within one group's values was 0.63 eV off, against 1.03 eV for predicting no change, but among the metal oxides alone it was hardly better than predicting no change. Barriers for electrons failed the same check (1.6 eV off, no better than no change), and oxynitrides, the interface's own dipole and the other properties are unchecked.", "properties": {"barrier for holes": {"bar": "missed, with an error in a change of 0.63 eV, where 0.5 was allowed and predicting no change gives 1.03", "least_change_taken_as_resolved": "0.65 eV"}}, "failed": {"barrier for electrons": "an error in a change of 1.63 eV, against a bar of 0.50 and 1.60 for predicting no change"}}, "known_limit": "Against 12 measured cases on GaN and SiC, ten of this method's conduction edges were within about 0.8 eV, as often high as low. MgO's was about 3 eV too low, and that of an oxide of Al and Ti 1.5 eV too high. So a change in the barrier for electrons between insulators was no better than predicting none.", "caveats": ["By our own rule, a cell is partly crystallised if its cations' strongest Bragg peak is over half a perfect crystal's. Glassy ones have 0.15 to 0.4 of it, and some lie between.", "The hybrid's gaps of these glasses can miss those of real films by about 2 eV either way. Silica's is 9.9 eV against a measured 8.9 (Afanas'ev and Stesmans, 2000), and MgO's barriers on GaN are 2.3 eV for holes and 0.1 for electrons, against a measured 1.2 and 2.8 (Supardan and colleagues, 2019)."], "quench_ps": 13.8, "partly_crystallised": false, "strongest_bragg_peak_of_the_cations": 0.286, "barriers_ev": {"electrons": 2.119, "holes": 0.465}, "r2scan_gap_at_one_k_point_ev": 2.176, "largest_force_left_ev_angstrom": 0.067, "structure_from_learned_potential": {"lattice_angstrom": [[9.567, 5.524, 0.0], [-9.567, 5.524, 0.0], [0.0, 0.0, 45.29]], "sites_fractional": [["Ga", 0.9927, 0.4897, 0.6196], ["Ga", 0.1723, 0.8262, 0.6195], ["Ga", 0.0067, 0.9956, 0.6204], ["Ga", 0.1699, 0.3456, 0.6216], ["Ga", 0.3386, 0.6667, 0.623], ["Ga", 0.3356, 0.168, 0.6129], ["Ga", 0.5046, 0.5063, 0.6203], ["Ga", 0.6758, 0.8339, 0.6217], ["Ga", 0.515, 0.0048, 0.6208], ["Ga", 0.6618, 0.33, 0.6182], ["Ga", 0.8361, 0.6663, 0.6112], ["Ga", 0.8429, 0.1635, 0.6192], ["N", 0.1674, 0.6578, 0.6061], ["N", 0.3398, 0.0003, 0.6068], ["N", 0.1683, 0.1713, 0.6074], ["N", 0.3405, 0.5047, 0.6055], ["N", 0.5065, 0.8329, 0.6072], ["N", 0.4992, 0.3374, 0.6043], ["N", 0.6701, 0.6675, 0.6045], ["N", 0.8408, 0.9966, 0.6053], ["N", 0.6768, 0.1704, 0.6051], ["N", 0.8296, 0.4963, 0.6045], ["N", 0.0075, 0.8311, 0.6047], ["N", 0.0013, 0.3308, 0.6044], ["Ga", 0.1674, 0.6643, 0.5628], ["Ga", 0.3347, 0.9986, 0.5619], ["Ga", 0.1651, 0.1683, 0.5623], ["Ga", 0.3339, 0.5011, 0.5628], ["Ga", 0.5004, 0.8322, 0.5633], ["Ga", 0.5011, 0.3358, 0.561], ["Ga", 0.665, 0.6671, 0.5612], ["Ga", 0.8335, 0.9992, 0.5624], ["Ga", 0.6683, 0.1665, 0.5621], ["Ga", 0.8334, 0.498, 0.5609], ["Ga", 0.0026, 0.835, 0.5611], ["Ga", 0.0001, 0.3327, 0.562], ["N", 0.0, 0.5, 0.548], ["N", 0.1667, 0.8333, 0.548], ["N", 0.0, 0.0, 0.548], ["N", 0.1667, 0.3333, 0.548], ["N", 0.3333, 0.6667, 0.548], ["N", 0.3333, 0.1667, 0.548], ["N", 0.5, 0.5, 0.548], ["N", 0.6667, 0.8333, 0.548], ["N", 0.5, 0.0, 0.548], ["N", 0.6667, 0.3333, 0.548], ["N", 0.8333, 0.6667, 0.548], ["N", 0.8333, 0.1667, 0.548], ["Ga", 0.0, 0.5, 0.5048], ["Ga", 0.1667, 0.8333, 0.5048], ["Ga", 0.0, 0.0, 0.5048], ["Ga", 0.1667, 0.3333, 0.5048], ["Ga", 0.3333, 0.6667, 0.5048], ["Ga", 0.3333, 0.1667, 0.5048], ["Ga", 0.5, 0.5, 0.5048], ["Ga", 0.6667, 0.8333, 0.5048], ["Ga", 0.5, 0.0, 0.5048], ["Ga", 0.6667, 0.3333, 0.5048], ["Ga", 0.8333, 0.6667, 0.5048], ["Ga", 0.8333, 0.1667, 0.5048], ["N", 0.1667, 0.6667, 0.4907], ["N", 0.3333, 1.0, 0.4907], ["N", 0.1667, 0.1667, 0.4907], ["N", 0.3333, 0.5, 0.4907], ["N", 0.5, 0.8333, 0.4907], ["N", 0.5, 0.3333, 0.4907], ["N", 0.6667, 0.6667, 0.4907], ["N", 0.8333, 1.0, 0.4907], ["N", 0.6667, 0.1667, 0.4907], ["N", 0.8333, 0.5, 0.4907], ["N", 0.0, 0.8333, 0.4907], ["N", 1.0, 0.3333, 0.4907], ["Ga", 0.1667, 0.6667, 0.4475], ["Ga", 0.3333, 1.0, 0.4475], ["Ga", 0.1667, 0.1667, 0.4475], ["Ga", 0.3333, 0.5, 0.4475], ["Ga", 0.5, 0.8333, 0.4475], ["Ga", 0.5, 0.3333, 0.4475], ["Ga", 0.6667, 0.6667, 0.4475], ["Ga", 0.8333, 1.0, 0.4475], ["Ga", 0.6667, 0.1667, 0.4475], ["Ga", 0.8333, 0.5, 0.4475], ["Ga", 0.0, 0.8333, 0.4475], ["Ga", 1.0, 0.3333, 0.4475], ["N", 0.0, 0.5, 0.4333], ["N", 0.1667, 0.8333, 0.4333], ["N", 0.0, 0.0, 0.4333], ["N", 0.1667, 0.3333, 0.4333], ["N", 0.3333, 0.6667, 0.4333], ["N", 0.3333, 0.1667, 0.4333], ["N", 0.5, 0.5, 0.4333], ["N", 0.6667, 0.8333, 0.4333], ["N", 0.5, 0.0, 0.4333], ["N", 0.6667, 0.3333, 0.4333], ["N", 0.8333, 0.6667, 0.4333], ["N", 0.8333, 0.1667, 0.4333], ["Ga", 0.0, 0.5, 0.3901], ["Ga", 0.1667, 0.8333, 0.3901], ["Ga", 0.0, 0.0, 0.3901], ["Ga", 0.1667, 0.3333, 0.3901], ["Ga", 0.3333, 0.6667, 0.3901], ["Ga", 0.3333, 0.1667, 0.3901], ["Ga", 0.5, 0.5, 0.3901], ["Ga", 0.6667, 0.8333, 0.3901], ["Ga", 0.5, 0.0, 0.3901], ["Ga", 0.6667, 0.3333, 0.3901], ["Ga", 0.8333, 0.6667, 0.3901], ["Ga", 0.8333, 0.1667, 0.3901], ["N", 0.1667, 0.6667, 0.376], ["N", 0.3333, 1.0, 0.376], ["N", 0.1667, 0.1667, 0.376], ["N", 0.3333, 0.5, 0.376], ["N", 0.5, 0.8333, 0.376], ["N", 0.5, 0.3333, 0.376], ["N", 0.6667, 0.6667, 0.376], ["N", 0.8333, 1.0, 0.376], ["N", 0.6667, 0.1667, 0.376], ["N", 0.8333, 0.5, 0.376], ["N", 0.0, 0.8333, 0.376], ["N", 1.0, 0.3333, 0.376], ["H", 0.3333, 1.0, 0.3535], ["H", 0.1667, 0.1667, 0.3535], ["H", 0.3333, 0.5, 0.3535], ["H", 0.5, 0.8333, 0.3535], ["H", 0.6667, 0.6667, 0.3535], ["H", 0.6667, 0.1667, 0.3535], ["H", 0.8333, 0.5, 0.3535], ["H", 0.0, 0.8333, 0.3535], ["H", 1.0, 0.3333, 0.3535], ["Ga", 0.0023, 0.499, 0.0], ["Ga", 0.1677, 0.8316, 0.0023], ["Ga", 0.0032, 0.9986, 0.9995], ["Ga", 0.1689, 0.3351, 0.9986], ["Ga", 0.3332, 0.6638, 0.0013], ["Ga", 0.3349, 0.1703, 0.9999], ["Ga", 0.4991, 0.4979, 0.9977], ["Ga", 0.6682, 0.8317, 0.0101], ["Ga", 0.5053, 0.0013, 0.0008], ["Ga", 0.6689, 0.3315, 0.9988], ["Ga", 0.8388, 0.6652, 0.998], ["Ga", 0.8323, 0.1612, 0.9982], ["N", 0.168, 0.6655, 0.0154], ["N", 0.3364, 0.0016, 0.014], ["N", 0.1663, 0.1664, 0.0139], ["N", 0.3357, 0.4988, 0.0146], ["N", 0.5006, 0.8325, 0.0151], ["N", 0.5039, 0.3351, 0.0134], ["N", 0.6694, 0.6635, 0.0133], ["N", 0.8374, 0.9988, 0.0151], ["N", 0.6703, 0.1672, 0.0144], ["N", 0.8338, 0.4988, 0.0138], ["N", 0.0003, 0.8322, 0.0144], ["N", 0.9986, 0.329, 0.0129], ["Ga", 0.1662, 0.6661, 0.0579], ["Ga", 0.3337, 0.0009, 0.0573], ["Ga", 0.167, 0.1671, 0.0569], ["Ga", 0.3335, 0.499, 0.0571], ["Ga", 0.4976, 0.8333, 0.0588], ["Ga", 0.5009, 0.3335, 0.0566], ["Ga", 0.6669, 0.6628, 0.0578], ["Ga", 0.8367, 0.003, 0.0584], ["Ga", 0.6678, 0.1677, 0.0571], ["Ga", 0.8334, 0.4995, 0.0568], ["Ga", 0.9995, 0.8331, 0.0573], ["Ga", 0.0002, 0.3328, 0.0565], ["N", 0.0, 0.5, 0.0715], ["N", 0.1667, 0.8333, 0.0715], ["N", 0.0, 0.0, 0.0715], ["N", 0.1667, 0.3333, 0.0715], ["N", 0.3333, 0.6667, 0.0715], ["N", 0.3333, 0.1667, 0.0715], ["N", 0.5, 0.5, 0.0715], ["N", 0.6667, 0.8333, 0.0715], ["N", 0.5, 0.0, 0.0715], ["N", 0.6667, 0.3333, 0.0715], ["N", 0.8333, 0.6667, 0.0715], ["N", 0.8333, 0.1667, 0.0715], ["Ga", 0.0, 0.5, 0.1147], ["Ga", 0.1667, 0.8333, 0.1147], ["Ga", 0.0, 0.0, 0.1147], ["Ga", 0.1667, 0.3333, 0.1147], ["Ga", 0.3333, 0.6667, 0.1147], ["Ga", 0.3333, 0.1667, 0.1147], ["Ga", 0.5, 0.5, 0.1147], ["Ga", 0.6667, 0.8333, 0.1147], ["Ga", 0.5, 0.0, 0.1147], ["Ga", 0.6667, 0.3333, 0.1147], ["Ga", 0.8333, 0.6667, 0.1147], ["Ga", 0.8333, 0.1667, 0.1147], ["N", 0.1667, 0.6667, 0.1288], ["N", 0.3333, 1.0, 0.1288], ["N", 0.1667, 0.1667, 0.1288], ["N", 0.3333, 0.5, 0.1288], ["N", 0.5, 0.8333, 0.1288], ["N", 0.5, 0.3333, 0.1288], ["N", 0.6667, 0.6667, 0.1288], ["N", 0.8333, 1.0, 0.1288], ["N", 0.6667, 0.1667, 0.1288], ["N", 0.8333, 0.5, 0.1288], ["N", 0.0, 0.8333, 0.1288], ["N", 1.0, 0.3333, 0.1288], ["Ga", 0.1667, 0.6667, 0.172], ["Ga", 0.3333, 1.0, 0.172], ["Ga", 0.1667, 0.1667, 0.172], ["Ga", 0.3333, 0.5, 0.172], ["Ga", 0.5, 0.8333, 0.172], ["Ga", 0.5, 0.3333, 0.172], ["Ga", 0.6667, 0.6667, 0.172], ["Ga", 0.8333, 1.0, 0.172], ["Ga", 0.6667, 0.1667, 0.172], ["Ga", 0.8333, 0.5, 0.172], ["Ga", 0.0, 0.8333, 0.172], ["Ga", 1.0, 0.3333, 0.172], ["N", 0.0, 0.5, 0.1862], ["N", 0.1667, 0.8333, 0.1862], ["N", 0.0, 0.0, 0.1862], ["N", 0.1667, 0.3333, 0.1862], ["N", 0.3333, 0.6667, 0.1862], ["N", 0.3333, 0.1667, 0.1862], ["N", 0.5, 0.5, 0.1862], ["N", 0.6667, 0.8333, 0.1862], ["N", 0.5, 0.0, 0.1862], ["N", 0.6667, 0.3333, 0.1862], ["N", 0.8333, 0.6667, 0.1862], ["N", 0.8333, 0.1667, 0.1862], ["Ga", 0.0, 0.5, 0.2294], ["Ga", 0.1667, 0.8333, 0.2294], ["Ga", 0.0, 0.0, 0.2294], ["Ga", 0.1667, 0.3333, 0.2294], ["Ga", 0.3333, 0.6667, 0.2294], ["Ga", 0.3333, 0.1667, 0.2294], ["Ga", 0.5, 0.5, 0.2294], ["Ga", 0.6667, 0.8333, 0.2294], ["Ga", 0.5, 0.0, 0.2294], ["Ga", 0.6667, 0.3333, 0.2294], ["Ga", 0.8333, 0.6667, 0.2294], ["Ga", 0.8333, 0.1667, 0.2294], ["N", 0.1667, 0.6667, 0.2435], ["N", 0.3333, 1.0, 0.2435], ["N", 0.1667, 0.1667, 0.2435], ["N", 0.3333, 0.5, 0.2435], ["N", 0.5, 0.8333, 0.2435], ["N", 0.5, 0.3333, 0.2435], ["N", 0.6667, 0.6667, 0.2435], ["N", 0.8333, 1.0, 0.2435], ["N", 0.6667, 0.1667, 0.2435], ["N", 0.8333, 0.5, 0.2435], ["N", 0.0, 0.8333, 0.2435], ["N", 1.0, 0.3333, 0.2435], ["H", 0.3333, 1.0, 0.266], ["H", 0.1667, 0.1667, 0.266], ["H", 0.3333, 0.5, 0.266], ["H", 0.5, 0.8333, 0.266], ["H", 0.6667, 0.6667, 0.266], ["H", 0.6667, 0.1667, 0.266], ["H", 0.8333, 0.5, 0.266], ["H", 0.0, 0.8333, 0.266], ["H", 1.0, 0.3333, 0.266], ["Sc", 0.9118, 0.929, 0.7437], ["O", 0.1842, 0.3416, 0.9585], ["O", 0.5229, 0.5951, 0.7201], ["Sc", 0.3413, 0.5005, 0.6869], ["O", 0.0094, 0.6717, 0.7642], ["O", 0.2966, 0.6931, 0.8494], ["O", 0.32, 0.3084, 0.6868], ["O", 0.3, 0.3535, 0.9059], ["O", 0.5259, 0.5382, 0.6608], ["O", 0.9056, 0.7816, 0.7139], ["Sc", 0.8842, 0.2133, 0.8819], ["Sc", 0.1898, 0.6712, 0.7517], ["O", 0.98, 0.0891, 0.7766], ["O", 0.4819, 0.2803, 0.7247], ["Sc", 0.1638, 0.1454, 0.799], ["O", 0.7039, 0.0216, 0.9018], ["La", 0.5595, 0.2095, 0.8375], ["La", 0.7464, 0.243, 0.6848], ["O", 0.5592, 0.0255, 0.6599], ["O", 0.7806, 0.8035, 0.7744], ["O", 0.9425, 0.4632, 0.659], ["O", 0.1755, 0.4195, 0.6578], ["La", 0.311, 0.5697, 0.8102], ["O", 0.3951, 0.974, 0.8473], ["Sc", 0.886, 0.0061, 0.6818], ["Sc", 0.4735, 0.972, 0.768], ["O", 0.7728, 0.1873, 0.8437], ["O", 0.5324, 0.7083, 0.9132], ["O", 0.0091, 0.6408, 0.9062], ["Sc", 0.3538, 0.5311, 0.9333], ["O", 0.7284, 0.8304, 0.6602], ["O", 0.2907, 0.3507, 0.8216], ["Sc", 0.2115, 0.8433, 0.8228], ["O", 0.2987, 0.8554, 0.9093], ["O", 0.7439, 0.8912, 0.7188], ["Sc", 0.2597, 0.172, 0.719], ["O", 0.5366, 0.1683, 0.7875], ["O", 0.1765, 0.0201, 0.9149], ["Sc", 0.12, 0.5837, 0.8718], ["O", 0.0936, 0.6815, 0.7104], ["La", 0.7363, 0.8755, 0.9343], ["O", 0.0416, 0.3894, 0.8559], ["Sc", 0.9884, 0.9653, 0.8689], ["O", 0.0514, 0.1184, 0.8379], ["Sc", 0.1783, 0.6717, 0.9369], ["Sc", 0.1448, 0.179, 0.9326], ["La", 0.4641, 0.832, 0.8843], ["O", 0.0248, 0.1488, 0.8948], ["O", 0.7309, 0.4784, 0.7624], ["Sc", 0.2914, 0.0104, 0.8806], ["O", 0.1781, 0.7999, 0.6591], ["O", 0.6089, 0.9249, 0.7826], ["La", 0.8051, 0.9984, 0.811], ["O", 0.6801, 0.3262, 0.9576], ["O", 0.7287, 0.5281, 0.697], ["Sc", 0.694, 0.693, 0.6939], ["O", 0.8669, 0.1498, 0.6598], ["O", 0.8292, 0.8285, 0.842], ["O", 0.0266, 0.9706, 0.6601], ["O", 0.4946, 0.6177, 0.7816], ["O", 0.1674, 0.9713, 0.7999], ["Sc", 0.1274, 0.5701, 0.6788], ["La", 0.8628, 0.6641, 0.7972], ["Sc", 0.7043, 0.2745, 0.7585], ["O", 0.8547, 0.276, 0.7847], ["Sc", 0.9043, 0.3842, 0.8228], ["O", 0.7533, 0.4397, 0.8295], ["O", 0.411, 0.7991, 0.7378], ["O", 0.9925, 0.9885, 0.9583], ["O", 0.1087, 0.8821, 0.8603], ["O", 0.3468, 0.6834, 0.6648], ["La", 0.4931, 0.4253, 0.7622], ["O", 0.3273, 0.6626, 0.9612], ["La", 0.4996, 0.3426, 0.921], ["O", 0.8538, 0.6719, 0.9574], ["La", 0.8451, 0.6397, 0.8694], ["O", 0.8785, 0.8307, 0.9037], ["O", 0.2501, 0.9889, 0.7103], ["Sc", 0.6757, 0.1511, 0.9334], ["O", 0.7945, 0.102, 0.9599], ["Sc", 0.3463, 0.0053, 0.942], ["O", 0.8682, 0.3759, 0.7262], ["O", 0.0244, 0.6253, 0.834], ["La", 0.0397, 0.306, 0.7471], ["Sc", 0.8839, 0.5747, 0.7273], ["O", 0.1707, 0.8346, 0.9611], ["O", 0.3324, 0.172, 0.959], ["Sc", 0.5332, 0.3799, 0.6859], ["Sc", 0.5829, 0.7723, 0.7521], ["O", 0.8345, 0.3147, 0.9101], ["O", 0.3573, 0.2058, 0.8645], ["O", 0.7111, 0.4893, 0.9026], ["O", 0.2521, 0.2588, 0.7586], ["Sc", 0.0141, 0.8369, 0.9347], ["O", 0.1416, 0.5003, 0.7764], ["O", 0.603, 0.1018, 0.7308], ["O", 0.0121, 0.5194, 0.9599], ["O", 0.0315, 0.0976, 0.7155], ["Sc", 0.22, 0.2775, 0.8628], ["Sc", 0.8492, 0.4851, 0.9336], ["O", 0.1952, 0.5043, 0.715], ["O", 0.6034, 0.2966, 0.6567], ["O", 0.4995, 0.5065, 0.9575], ["O", 0.236, 0.5822, 0.9056], ["Sc", 0.0823, 0.8548, 0.6893], ["La", 0.4044, 0.9008, 0.6938], ["O", 0.508, 0.0017, 0.9604], ["O", 0.4915, 0.1273, 0.9095], ["O", 0.2966, 0.8006, 0.7874]]}, "structure_after_r2scan": {"lattice_angstrom": [[9.567, 5.524, 0.0], [-9.567, 5.524, 0.0], [0.0, 0.0, 45.29]], "sites_fractional": [["Ga", 0.9906, 0.4891, 0.6199], ["Ga", 0.1692, 0.8263, 0.6197], ["Ga", 0.0042, 0.9967, 0.6205], ["Ga", 0.1678, 0.3465, 0.6213], ["Ga", 0.334, 0.6649, 0.6239], ["Ga", 0.3348, 0.1692, 0.6139], ["Ga", 0.5023, 0.5072, 0.6202], ["Ga", 0.6732, 0.8337, 0.6212], ["Ga", 0.512, 0.0042, 0.6211], ["Ga", 0.6592, 0.3306, 0.6186], ["Ga", 0.8345, 0.6667, 0.612], ["Ga", 0.8396, 0.1643, 0.6195], ["N", 0.165, 0.6583, 0.6061], ["N", 0.3374, 0.0007, 0.6067], ["N", 0.1673, 0.172, 0.6072], ["N", 0.3389, 0.5058, 0.6053], ["N", 0.5037, 0.8325, 0.6072], ["N", 0.4974, 0.3382, 0.6041], ["N", 0.6688, 0.6677, 0.6043], ["N", 0.8388, 0.998, 0.6052], ["N", 0.6735, 0.1706, 0.6052], ["N", 0.8273, 0.4965, 0.6045], ["N", 0.0053, 0.832, 0.6047], ["N", 0.9983, 0.3305, 0.6042], ["Ga", 0.1672, 0.6643, 0.5632], ["Ga", 0.3345, 0.9988, 0.5623], ["Ga", 0.1652, 0.1685, 0.5626], ["Ga", 0.3339, 0.5016, 0.5629], ["Ga", 0.4998, 0.832, 0.5637], ["Ga", 0.5007, 0.3358, 0.5613], ["Ga", 0.665, 0.667, 0.5614], ["Ga", 0.8334, 0.9997, 0.5626], ["Ga", 0.6681, 0.1668, 0.5625], ["Ga", 0.8331, 0.4981, 0.5613], ["Ga", 0.0022, 0.8348, 0.5614], ["Ga", 0.9996, 0.3327, 0.5621], ["N", 0.0, 0.5, 0.548], ["N", 0.1667, 0.8333, 0.548], ["N", 0.0, 0.0, 0.548], ["N", 0.1667, 0.3333, 0.548], ["N", 0.3333, 0.6667, 0.548], ["N", 0.3333, 0.1667, 0.548], ["N", 0.5, 0.5, 0.548], ["N", 0.6667, 0.8333, 0.548], ["N", 0.5, 0.0, 0.548], ["N", 0.6667, 0.3333, 0.548], ["N", 0.8333, 0.6667, 0.548], ["N", 0.8333, 0.1667, 0.548], ["Ga", 0.0, 0.5, 0.5048], ["Ga", 0.1667, 0.8333, 0.5048], ["Ga", 0.0, 0.0, 0.5048], ["Ga", 0.1667, 0.3333, 0.5048], ["Ga", 0.3333, 0.6667, 0.5048], ["Ga", 0.3333, 0.1667, 0.5048], ["Ga", 0.5, 0.5, 0.5048], ["Ga", 0.6667, 0.8333, 0.5048], ["Ga", 0.5, 0.0, 0.5048], ["Ga", 0.6667, 0.3333, 0.5048], ["Ga", 0.8333, 0.6667, 0.5048], ["Ga", 0.8333, 0.1667, 0.5048], ["N", 0.1667, 0.6667, 0.4907], ["N", 0.3333, 1.0, 0.4907], ["N", 0.1667, 0.1667, 0.4907], ["N", 0.3333, 0.5, 0.4907], ["N", 0.5, 0.8333, 0.4907], ["N", 0.5, 0.3333, 0.4907], ["N", 0.6667, 0.6667, 0.4907], ["N", 0.8333, 1.0, 0.4907], ["N", 0.6667, 0.1667, 0.4907], ["N", 0.8333, 0.5, 0.4907], ["N", 0.0, 0.8333, 0.4907], ["N", 1.0, 0.3333, 0.4907], ["Ga", 0.1667, 0.6667, 0.4475], ["Ga", 0.3333, 1.0, 0.4475], ["Ga", 0.1667, 0.1667, 0.4475], ["Ga", 0.3333, 0.5, 0.4475], ["Ga", 0.5, 0.8333, 0.4475], ["Ga", 0.5, 0.3333, 0.4475], ["Ga", 0.6667, 0.6667, 0.4475], ["Ga", 0.8333, 1.0, 0.4475], ["Ga", 0.6667, 0.1667, 0.4475], ["Ga", 0.8333, 0.5, 0.4475], ["Ga", 0.0, 0.8333, 0.4475], ["Ga", 1.0, 0.3333, 0.4475], ["N", 0.0, 0.5, 0.4333], ["N", 0.1667, 0.8333, 0.4333], ["N", 0.0, 0.0, 0.4333], ["N", 0.1667, 0.3333, 0.4333], ["N", 0.3333, 0.6667, 0.4333], ["N", 0.3333, 0.1667, 0.4333], ["N", 0.5, 0.5, 0.4333], ["N", 0.6667, 0.8333, 0.4333], ["N", 0.5, 0.0, 0.4333], ["N", 0.6667, 0.3333, 0.4333], ["N", 0.8333, 0.6667, 0.4333], ["N", 0.8333, 0.1667, 0.4333], ["Ga", 0.0, 0.5, 0.3901], ["Ga", 0.1667, 0.8333, 0.3901], ["Ga", 0.0, 0.0, 0.3901], ["Ga", 0.1667, 0.3333, 0.3901], ["Ga", 0.3333, 0.6667, 0.3901], ["Ga", 0.3333, 0.1667, 0.3901], ["Ga", 0.5, 0.5, 0.3901], ["Ga", 0.6667, 0.8333, 0.3901], ["Ga", 0.5, 0.0, 0.3901], ["Ga", 0.6667, 0.3333, 0.3901], ["Ga", 0.8333, 0.6667, 0.3901], ["Ga", 0.8333, 0.1667, 0.3901], ["N", 0.1667, 0.6667, 0.376], ["N", 0.3333, 1.0, 0.376], ["N", 0.1667, 0.1667, 0.376], ["N", 0.3333, 0.5, 0.376], ["N", 0.5, 0.8333, 0.376], ["N", 0.5, 0.3333, 0.376], ["N", 0.6667, 0.6667, 0.376], ["N", 0.8333, 1.0, 0.376], ["N", 0.6667, 0.1667, 0.376], ["N", 0.8333, 0.5, 0.376], ["N", 0.0, 0.8333, 0.376], ["N", 1.0, 0.3333, 0.376], ["H", 0.3333, 1.0, 0.3535], ["H", 0.1667, 0.1667, 0.3535], ["H", 0.3333, 0.5, 0.3535], ["H", 0.5, 0.8333, 0.3535], ["H", 0.6667, 0.6667, 0.3535], ["H", 0.6667, 0.1667, 0.3535], ["H", 0.8333, 0.5, 0.3535], ["H", 0.0, 0.8333, 0.3535], ["H", 1.0, 0.3333, 0.3535], ["Ga", 0.999, 0.4993, 0.9998], ["Ga", 0.1646, 0.832, 0.0022], ["Ga", 0.0, 0.999, 0.9991], ["Ga", 0.1657, 0.335, 0.9984], ["Ga", 0.3296, 0.6636, 0.0011], ["Ga", 0.3322, 0.1711, 0.9999], ["Ga", 0.4955, 0.498, 0.9977], ["Ga", 0.6658, 0.8323, 0.0099], ["Ga", 0.5023, 0.0021, 0.0006], ["Ga", 0.6659, 0.3322, 0.9987], ["Ga", 0.8359, 0.666, 0.9978], ["Ga", 0.8288, 0.1614, 0.9981], ["N", 0.165, 0.6658, 0.0153], ["N", 0.3335, 0.0019, 0.0141], ["N", 0.1636, 0.1666, 0.0138], ["N", 0.3324, 0.4989, 0.0146], ["N", 0.498, 0.8329, 0.0149], ["N", 0.5013, 0.3356, 0.0135], ["N", 0.6664, 0.6639, 0.0133], ["N", 0.835, 0.9994, 0.015], ["N", 0.6674, 0.1678, 0.0144], ["N", 0.8312, 0.4995, 0.0137], ["N", 0.9976, 0.8329, 0.0144], ["N", 0.9957, 0.3295, 0.0129], ["Ga", 0.1657, 0.6661, 0.0577], ["Ga", 0.3333, 0.0009, 0.0571], ["Ga", 0.1665, 0.1672, 0.0567], ["Ga", 0.333, 0.499, 0.057], ["Ga", 0.4972, 0.8334, 0.0585], ["Ga", 0.5006, 0.3336, 0.0566], ["Ga", 0.6667, 0.6628, 0.0575], ["Ga", 0.8366, 0.0031, 0.0582], ["Ga", 0.6675, 0.1679, 0.057], ["Ga", 0.833, 0.4996, 0.0566], ["Ga", 0.9992, 0.8333, 0.0571], ["Ga", 0.9997, 0.333, 0.0563], ["N", 0.0, 0.5, 0.0715], ["N", 0.1667, 0.8333, 0.0715], ["N", 0.0, 0.0, 0.0715], ["N", 0.1667, 0.3333, 0.0715], ["N", 0.3333, 0.6667, 0.0715], ["N", 0.3333, 0.1667, 0.0715], ["N", 0.5, 0.5, 0.0715], ["N", 0.6667, 0.8333, 0.0715], ["N", 0.5, 0.0, 0.0715], ["N", 0.6667, 0.3333, 0.0715], ["N", 0.8333, 0.6667, 0.0715], ["N", 0.8333, 0.1667, 0.0715], ["Ga", 0.0, 0.5, 0.1147], ["Ga", 0.1667, 0.8333, 0.1147], ["Ga", 0.0, 0.0, 0.1147], ["Ga", 0.1667, 0.3333, 0.1147], ["Ga", 0.3333, 0.6667, 0.1147], ["Ga", 0.3333, 0.1667, 0.1147], ["Ga", 0.5, 0.5, 0.1147], ["Ga", 0.6667, 0.8333, 0.1147], ["Ga", 0.5, 0.0, 0.1147], ["Ga", 0.6667, 0.3333, 0.1147], ["Ga", 0.8333, 0.6667, 0.1147], ["Ga", 0.8333, 0.1667, 0.1147], ["N", 0.1667, 0.6667, 0.1288], ["N", 0.3333, 1.0, 0.1288], ["N", 0.1667, 0.1667, 0.1288], ["N", 0.3333, 0.5, 0.1288], ["N", 0.5, 0.8333, 0.1288], ["N", 0.5, 0.3333, 0.1288], ["N", 0.6667, 0.6667, 0.1288], ["N", 0.8333, 1.0, 0.1288], ["N", 0.6667, 0.1667, 0.1288], ["N", 0.8333, 0.5, 0.1288], ["N", 0.0, 0.8333, 0.1288], ["N", 1.0, 0.3333, 0.1288], ["Ga", 0.1667, 0.6667, 0.172], ["Ga", 0.3333, 1.0, 0.172], ["Ga", 0.1667, 0.1667, 0.172], ["Ga", 0.3333, 0.5, 0.172], ["Ga", 0.5, 0.8333, 0.172], ["Ga", 0.5, 0.3333, 0.172], ["Ga", 0.6667, 0.6667, 0.172], ["Ga", 0.8333, 1.0, 0.172], ["Ga", 0.6667, 0.1667, 0.172], ["Ga", 0.8333, 0.5, 0.172], ["Ga", 0.0, 0.8333, 0.172], ["Ga", 1.0, 0.3333, 0.172], ["N", 0.0, 0.5, 0.1862], ["N", 0.1667, 0.8333, 0.1862], ["N", 0.0, 0.0, 0.1862], ["N", 0.1667, 0.3333, 0.1862], ["N", 0.3333, 0.6667, 0.1862], ["N", 0.3333, 0.1667, 0.1862], ["N", 0.5, 0.5, 0.1862], ["N", 0.6667, 0.8333, 0.1862], ["N", 0.5, 0.0, 0.1862], ["N", 0.6667, 0.3333, 0.1862], ["N", 0.8333, 0.6667, 0.1862], ["N", 0.8333, 0.1667, 0.1862], ["Ga", 0.0, 0.5, 0.2294], ["Ga", 0.1667, 0.8333, 0.2294], ["Ga", 0.0, 0.0, 0.2294], ["Ga", 0.1667, 0.3333, 0.2294], ["Ga", 0.3333, 0.6667, 0.2294], ["Ga", 0.3333, 0.1667, 0.2294], ["Ga", 0.5, 0.5, 0.2294], ["Ga", 0.6667, 0.8333, 0.2294], ["Ga", 0.5, 0.0, 0.2294], ["Ga", 0.6667, 0.3333, 0.2294], ["Ga", 0.8333, 0.6667, 0.2294], ["Ga", 0.8333, 0.1667, 0.2294], ["N", 0.1667, 0.6667, 0.2435], ["N", 0.3333, 1.0, 0.2435], ["N", 0.1667, 0.1667, 0.2435], ["N", 0.3333, 0.5, 0.2435], ["N", 0.5, 0.8333, 0.2435], ["N", 0.5, 0.3333, 0.2435], ["N", 0.6667, 0.6667, 0.2435], ["N", 0.8333, 1.0, 0.2435], ["N", 0.6667, 0.1667, 0.2435], ["N", 0.8333, 0.5, 0.2435], ["N", 0.0, 0.8333, 0.2435], ["N", 1.0, 0.3333, 0.2435], ["H", 0.3333, 1.0, 0.266], ["H", 0.1667, 0.1667, 0.266], ["H", 0.3333, 0.5, 0.266], ["H", 0.5, 0.8333, 0.266], ["H", 0.6667, 0.6667, 0.266], ["H", 0.6667, 0.1667, 0.266], ["H", 0.8333, 0.5, 0.266], ["H", 0.0, 0.8333, 0.266], ["H", 1.0, 0.3333, 0.266], ["Sc", 0.8969, 0.9297, 0.7431], ["O", 0.1754, 0.3412, 0.9584], ["O", 0.5094, 0.5953, 0.7193], ["Sc", 0.3336, 0.5057, 0.687], ["O", 0.997, 0.6827, 0.7642], ["O", 0.2849, 0.6982, 0.8494], ["O", 0.3082, 0.3113, 0.6852], ["O", 0.2913, 0.3565, 0.9056], ["O", 0.5186, 0.5409, 0.6603], ["O", 0.8928, 0.784, 0.7131], ["Sc", 0.8762, 0.2161, 0.8816], ["Sc", 0.1756, 0.679, 0.753], ["O", 0.9696, 0.0878, 0.7759], ["O", 0.4652, 0.2807, 0.7241], ["Sc", 0.155, 0.149, 0.7986], ["O", 0.6982, 0.0268, 0.9011], ["La", 0.5477, 0.2133, 0.8375], ["La", 0.7367, 0.2449, 0.6857], ["O", 0.5521, 0.0261, 0.6602], ["O", 0.7636, 0.8037, 0.7732], ["O", 0.9351, 0.4657, 0.6587], ["O", 0.1724, 0.4319, 0.6557], ["La", 0.2976, 0.5705, 0.8106], ["O", 0.3874, 0.9777, 0.8477], ["Sc", 0.8772, 0.0066, 0.6816], ["Sc", 0.4614, 0.9749, 0.7685], ["O", 0.7641, 0.1943, 0.8437], ["O", 0.5246, 0.7125, 0.9136], ["O", 0.0018, 0.6448, 0.9066], ["Sc", 0.3474, 0.5341, 0.9328], ["O", 0.7274, 0.8295, 0.6592], ["O", 0.2819, 0.3525, 0.8212], ["Sc", 0.2029, 0.8454, 0.824], ["O", 0.2873, 0.8565, 0.9095], ["O", 0.7295, 0.8907, 0.7177], ["Sc", 0.2461, 0.1755, 0.718], ["O", 0.5271, 0.1725, 0.7873], ["O", 0.1716, 0.0237, 0.9156], ["Sc", 0.1101, 0.5858, 0.8723], ["O", 0.0817, 0.6837, 0.7107], ["La", 0.7336, 0.8817, 0.9329], ["O", 0.0345, 0.3931, 0.8557], ["Sc", 0.9794, 0.9669, 0.8671], ["O", 0.0403, 0.1233, 0.8371], ["Sc", 0.1712, 0.6733, 0.9372], ["Sc", 0.1356, 0.1804, 0.932], ["La", 0.4539, 0.836, 0.8846], ["O", 0.0173, 0.1497, 0.894], ["O", 0.7197, 0.4793, 0.7621], ["Sc", 0.2834, 0.0142, 0.8809], ["O", 0.1678, 0.799, 0.6592], ["O", 0.5971, 0.9271, 0.7824], ["La", 0.7965, 0.0084, 0.8101], ["O", 0.6743, 0.3277, 0.9576], ["O", 0.7171, 0.5285, 0.6972], ["Sc", 0.6829, 0.6942, 0.6937], ["O", 0.8581, 0.152, 0.6599], ["O", 0.8224, 0.8303, 0.8403], ["O", 0.0213, 0.9742, 0.6601], ["O", 0.4781, 0.6167, 0.7809], ["O", 0.1687, 0.9817, 0.8013], ["Sc", 0.1191, 0.5746, 0.6792], ["La", 0.8455, 0.6667, 0.7972], ["Sc", 0.6957, 0.2766, 0.759], ["O", 0.8457, 0.2764, 0.785], ["Sc", 0.8937, 0.3883, 0.823], ["O", 0.7411, 0.4439, 0.829], ["O", 0.3977, 0.804, 0.738], ["O", 0.9867, 0.9902, 0.9581], ["O", 0.1004, 0.8837, 0.8607], ["O", 0.342, 0.6893, 0.6652], ["La", 0.4795, 0.4234, 0.7626], ["O", 0.3201, 0.6633, 0.9613], ["La", 0.4908, 0.343, 0.921], ["O", 0.849, 0.6745, 0.9574], ["La", 0.838, 0.6415, 0.8692], ["O", 0.8743, 0.8345, 0.9027], ["O", 0.238, 0.9923, 0.7097], ["Sc", 0.6687, 0.1539, 0.9333], ["O", 0.7862, 0.1025, 0.9599], ["Sc", 0.3389, 0.0074, 0.9421], ["O", 0.8584, 0.3791, 0.7264], ["O", 0.012, 0.6253, 0.8347], ["La", 0.0309, 0.31, 0.7473], ["Sc", 0.8708, 0.5766, 0.7277], ["O", 0.1643, 0.8365, 0.9613], ["O", 0.3283, 0.174, 0.9594], ["Sc", 0.5216, 0.3815, 0.6858], ["Sc", 0.5694, 0.7729, 0.752], ["O", 0.8301, 0.3179, 0.9104], ["O", 0.3464, 0.2078, 0.8647], ["O", 0.7039, 0.4903, 0.9027], ["O", 0.2386, 0.2615, 0.7579], ["Sc", 0.0078, 0.8375, 0.9339], ["O", 0.1285, 0.5064, 0.7764], ["O", 0.5934, 0.1063, 0.7306], ["O", 0.0051, 0.5212, 0.96], ["O", 0.0188, 0.0993, 0.7152], ["Sc", 0.21, 0.2805, 0.8626], ["Sc", 0.8418, 0.4872, 0.9334], ["O", 0.1825, 0.5013, 0.714], ["O", 0.5939, 0.2972, 0.6566], ["O", 0.4891, 0.5033, 0.9577], ["O", 0.2274, 0.5839, 0.9058], ["Sc", 0.0711, 0.8543, 0.6895], ["La", 0.3947, 0.9073, 0.6946], ["O", 0.5011, 0.0045, 0.9604], ["O", 0.4839, 0.1278, 0.9095], ["O", 0.2858, 0.8041, 0.788]]}, "definitions": "The barrier for holes is the channel's valence edge less the insulator's, and that for electrons is the insulator's conduction edge less the channel's. By our own rule, the glass's valence edge passes over one filled level for every 20 anions, which in oxides usually puts it 0.2 to 0.7 eV under the highest, and with nitrogen can put it further. Its conduction edge passes over up to as many empty levels that are spread over fewer than ten atoms.", "run_times": ["r²SCAN and HSE06 on the channel's crystal (4 atoms): 11 s on 16 vCPUs (Intel Xeon).", "melt, quench and vibrations of the glass with PET-MAD, 6 runs (100 atoms): 1,862 to 2,457 s each on 4 vCPUs (AMD EPYC).", "r²SCAN relaxation of the glass in the DFT code, 6 runs (100 atoms): 125 to 607 s each on 16 vCPUs (AMD EPYC, Intel Xeon).", "levels of the glass in the DFT code, once with HSE06 and twice with dielectric-dependent PBE0, 6 runs (100 atoms): 281 to 528 s each on 16 vCPUs (AMD EPYC).", "melt and quench of the insulator on the channel with PET-MAD, 10 runs (277 atoms): 1,142 to 1,616 s each on 16 vCPUs (AMD EPYC).", "r²SCAN relaxation of the stack in the DFT code, 10 runs (367 atoms): 373 to 1,009 s each on 16 vCPUs (AMD EPYC, Intel Xeon)."]}